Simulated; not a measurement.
{"formula": "YRu2Ge2B", "space_group": "P4/mmm", "property": "optical response and colour of a metal", "method": {"name": "r²SCAN", "program": "dft", "known_error": "In our tests on 21 metals, its reflectance near 633 nm missed the measured one by 4 percentage points in the median, but by 19 to 28 in copper, TiN and AuAl₂, and in an earlier test by 38 in VN."}, "notes": ["The spectrum is that of independent particles, without local fields or spin–orbit coupling. The free electrons' damping isn't calculated, but taken as 0.1 eV. The transitions between bands are smeared by 0.1 eV, and their lifetimes, which would smooth peaks and dips, are left out.", "A reflectance is a flat surface's at normal incidence, and the colour is that of its mirror reflection in daylight. They and ε are means over polarisations. The film is free-standing and has that mean ε, and the sunlight is AM1.5G. The sphere is far smaller than the wavelength, and a value for a range is a mean over photon energy. The dip is the lowest clear local minimum from 390 to 750 nm, and its place is only rough.", "The lowest plasmon is taken as the first energy at which ε₁ rises through zero with an ε₂ under 2, or under 5 if that zero is sharp. The strongest peak of energy loss can lie far higher. Over 8 eV ε₁ often grazes zero, so the plasmon can be many eV wide, and another zero could have counted. Its energy hasn't been tested against measurement."], "values": {"unscreened_plasma_energy_of_free_electrons_eV": 4.37, "least_unscreened_plasma_energy_over_polarisations_eV": 3.73, "polarisation_of_plasmon_and_onset": "along c", "lowest_plasmon_eV": 15.61, "interband_onset_eV": null, "reflectance_percent": {"450 nm": 39, "550 nm": 40, "633 nm": 43, "650 nm": 44}, "permittivity_at_633_nm": {"ε1": 2.1, "ε2": 12}, "dip_in_reflectance": {"wavelength_nm": 500, "reflectance_percent": 36}, "interband_ε2": {"0.5 eV": 33, "0.75 eV": 26, "1 eV": 22, "1.25 eV": 22, "1.5 eV": 18, "2 eV": 11, "3 eV": 13, "5 eV": 12}, "colour_CIELAB": {"L*": 70, "a*": 4, "b*": 2, "C*": 4}, "sunlight_absorbed_by_an_opaque_piece_percent": 48, "daylight_through_a_10_nm_film_percent": 38, "width_of_hyperbolic_range_eV": 0.0, "absorption_of_a_small_sphere_in_water_um2_per_um3": {"400 to 700 nm": 15, "700 to 1350 nm": 7.1}, "mean_interband_ε2_from_800_to_2500_nm": 23}, "structure": {"cell": {"a": 4.135, "c": 5.447}, "sites": [["Y", "1a", 0, 0, 0], ["Ru", "2e", 0, 0.5, 0.5], ["Ge", "2h", 0.5, 0.5, 0.2213], ["B", "1b", 0, 0, 0.5]], "relaxed_in": "r²SCAN", "starting_structure": "a calculated one from the Alexandria database"}, "ground_state": {"method": "r²SCAN", "program": "dft", "energy_above_hull_meV_per_atom": 91, "magnetic_order": "none"}, "notes_on_the_results": {"notes": ["The free electrons' plasma energy is 4.37 eV (3.7 across c and 5.4 along c). The plasmon is given for light polarised along c, where the crystal conducts best. That polarisation's ε₁ first rises through zero at 2.24 eV, but with an ε₂ of 9.1 that is too damped to count as a plasmon. The lowest zero that is sharp, or has little loss, is the plasmon at 15.61 eV.", "Up to 8 eV, the mean ε₂ of the transitions between bands has a local peak of 14 at 3.4 eV. For light polarised along c, the ε₂ of the transitions between bands is already over 1 at 0.3 eV, the lowest energy that is looked at, so no onset is given. A clear window, in which it stays under 1 just above the plasmon, is looked for only where the plasmon lies under 5 eV.", "At 633 nm, by axis, ε is 4.3 + 12i across c and −2.4 + 11i along c. Depending on the polarisation, it reflects 40% across c and 48% along c, a contrast of 8 points.", "Between 0.5 and 5 eV, a small sphere of it in water absorbs with its most prominent peak at 2.36 eV, where its cross-section for each volume is 17 μm² per μm³ and ε is 1.2 + 8.2i for the polarisation that absorbs most. By 5 eV that cross-section has risen further, to 36. The sphere's plasmon needs ε₁ near −3.5 and a small ε₂.", "From 1.22 eV to 2.24 eV, ε₁ is negative for one polarisation and positive for another, and that is the widest of several such stretches. But to count as hyperbolic it has to be larger in size than ε₂ in both, and no such range is 0.05 eV wide. Within that stretch it comes nearest at 1.91 eV, where ε is 3.5 + 12i across c and −3.1 + 11i along c."]}, "run_times": {"this_property": ["r²SCAN single point with independent-particle optics (6 atoms, 640 k-points, 320-point k-mesh for the optics, 82 bands, k·p interpolation between the k-points): 45 s on 4 vCPUs (Intel Xeon)."]}}